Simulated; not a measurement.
{"formula": "TlNiPtO4", "space_group": "Imma", "property": "a calculation that gave no result", "of": {"calculation": "magnetocrystalline anisotropy", "settings": {"functional": "r2SCAN", "self-consistent": false}}, "method": {"name": "magnetocrystalline anisotropy, for the crystal as relaxed in r²SCAN+U (U = 2.4 eV on Ni)", "program": "dft"}, "notes": ["The remaining notes are on the crystal's structure and ground state.", "r²SCAN+U can choose the wrong magnetic order, or give one to a crystal that really has none."], "caution": "The crystal's structure or ground state is in some doubt; see the notes after the results.", "structure": {"cell": {"a": 6.323, "b": 6.387, "c": 8.973}, "sites": [["Tl", "4e", 0, 0.25, 0.6184], ["Ni", "4a", 0, 0, 0], ["Pt", "4c", 0.25, 0.25, 0.25], ["O", "8h", 0, 0.049, 0.2333], ["O", "8i", 0.2101, 0.25, 0.0247]], "relaxed_in": "r²SCAN+U (U = 2.4 eV on Ni)", "starting_structure": "a calculated one from the Alexandria database"}, "ground_state": {"method": "r²SCAN+U", "program": "dft", "energy_above_hull_meV_per_atom": 126, "magnetic_order": "ferromagnetic"}, "notes_on_the_results": {"notes": ["The anisotropy is not settled, since the spins' response to spin–orbit coupling comes out unstable. An unstable response may be the method's fault, or the calculated collinear order may be no minimum.", "The remaining notes are on the crystal's structure and ground state.", "The crystal comes out as a metal with its U, which suits insulators: a U favours moments, and an order of charges or orbitals that would open a gap can be missed."]}, "run_times": {"this_calculation": ["r²SCAN single point with force-theorem magnetic anisotropy (14 atoms, 6×6×6 k-mesh, spin-polarised): 54 s on 16 vCPUs (Intel Xeon).", "pymatgen, Ewald sums of magnetic dipoles: 2 s on 4 vCPUs (Intel Xeon).", "r²SCAN single point with force-theorem magnetic anisotropy, stopped by an error, 3 runs (14 atoms, 6×6×6 k-mesh, 12×12×12 k-mesh for the non-self-consistent bands, spin-polarised): 2.9 to 3.3 min each on 16 vCPUs (Intel Xeon), summing to 9.3 min.", "Together these used 2.7 vCPU-hours."]}}